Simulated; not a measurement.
{"formula": "NaGe2VO6", "space_group": "C2/c", "property": "surface energy and band edges", "of": {"face": "(1 0 0)", "termination": "half a plane of NaV, with O at 1.03 Å beneath it as cut"}, "method": {"name": "r²SCAN+U (U = 1 eV on V) on a slab", "program": "dft", "known_error": "Magnets with a gap are untested, and on ten faces of other crystals ionisation energies were on average 0.8 eV too low in r²SCAN and 0.4 eV off in HSE06, and up to 1.7 and 1.1 too low. No slab in those tests had a U."}, "notes": ["The slab was started in the crystal's magnetic order, and no other was tried at the face.", "The band edges are the crystal's own, and leave out the face's states in the gap.", "The moments are sizes, for each element's outermost atoms, however deep those lie. Each is within a sphere whose radius is about 0.4 of its atom's shortest bond, so a change in that bond at the face changes the value by that alone.", "The cut leaves half of one plane on each side, and a face that ends in a whole plane can have very different values.", "The cut breaks 16.6 Na–O (2.40 to 2.64 Å) and 12.5 V–O (1.94 to 2.10 Å) bonds per nm², for the two new faces together.", "The slab is bare and stoichiometric. A learned potential (PET-OMat) chose its cut and starting positions, from which r²SCAN+U relaxed it, with its middle held. A reconstruction may have been missed.", "The remaining notes are on the crystal's structure and ground state.", "In our tests on oxides, the gap in r²SCAN with a U missed measured ones by 0.5 eV on average, and was about as often too wide as too narrow.", "r²SCAN+U can choose the wrong magnetic order, or give one to a crystal that really has none."], "caution": "Some of these results are doubtful; see the notes after them.", "values": {"surface_energy_J_per_m2": 1.1, "ionisation_energy_eV": 3.84, "electron_affinity_eV": 2.09, "gap_at_face_eV": 1.29, "filled_surface_states_above_valence_top_eV": 0.46, "tensile_surface_stress_averaged_over_directions_N_per_m": -3.1, "outer_atoms_move_out_from_slab_middle_A": {"Na": -0.11, "V": -1.1}, "moment_within_spheres_of_topmost_atoms_μB": {"V": 1.42}, "their_moment_within_spheres_in_the_crystal_μB": {"V": 1.52}}, "structure": {"cell": {"a": 9.982, "b": 8.795, "c": 5.477, "beta": 105.53}, "sites": [["Na", "4e", 0, 0.1911, 0.25], ["Ge", "8f", 0.2119, 0.0965, 0.7672], ["V", "4e", 0, 0.5914, 0.25], ["O", "8f", 0.1069, 0.4147, 0.1357], ["O", "8f", 0.1352, 0.2704, 0.6731], ["O", "8f", 0.1403, 0.0231, 1.004]], "relaxed_in": "r²SCAN+U (U = 1 eV on V)", "starting_structure": "a measured one from the Crystallography Open Database", "slab": {"atoms": 100, "thickness_A": 24.0, "surface_cell": {"a": 5.48, "b": 8.8, "gamma": 90.0}}}, "ground_state": {"method": "r²SCAN+U", "program": "dft", "energy_above_hull_meV_per_atom": 0, "magnetic_order": "antiferromagnetic"}, "notes_on_the_results": {"notes": ["Relaxing forms new Ge–O bonds of 1.80 Å.", "It moves V atoms by up to 1.1 Å, so the values are of a face that has rearranged, and may no longer end as it was cut.", "A calculation of the band edges in HSE06 failed.", "In the slab's middle, the orbitals that have a U started from the crystal's own filling. Near its faces they went on from a thinner slab's, which had started from that too. The free atoms were slightly shaken. Some or all of the outer V ions ended in another filling than the crystal's. The outer ions' other fillings weren't searched, and one may lie lower.", "Another cut of this face, which the learned potential puts about as low or lower, wasn't calculated to the end or failed a check."]}, "run_times": {"this_property": ["The learned potential PET-OMat, first guess at the structure, which DFT may not use (20 atoms): 9 s on 4 vCPUs (AMD EPYC).", "The learned potential PET-OMat, screening and relaxations of candidate slabs, 5 runs: from 1.7 min (at most 96 atoms, 1 face) to 9.8 min (at most 96 atoms, 13 faces) on 16 vCPUs, summing to 25 min.", "r²SCAN+U relaxation in a fixed cell, 10 runs (spin-polarised): from 39 s (20 atoms, 4×4×4 k-mesh, 5 steps) to 4.4 min (100 atoms, 6 k-points, cell with vacuum, 7 steps) on 16 vCPUs (AMD EPYC), summing to 19 min.", "r²SCAN+U single point, 17 runs (spin-polarised): from 16 s (20 atoms, 60 k-points) to 30 min (100 atoms, 70 k-points, cell with vacuum) on 16 vCPUs (AMD EPYC), summing to 50 min.", "r²SCAN+U single point with band energies, 3 runs (bands at 29 k-points, spin-polarised, cell with vacuum): from 3.1 min (60 atoms, 16 k-points) to 5.9 min (100 atoms, 12 k-points) on 16 vCPUs (AMD EPYC), summing to 12 min.", "r²SCAN+U single point with band energies (20 atoms, 32 k-points, bands at 1 k-point, spin-polarised): 27 s on 4 vCPUs (AMD EPYC).", "HSE06 single point with band energies (20 atoms, 32 k-points, bands at 1 k-point, spin-polarised): 95 s on 16 vCPUs (AMD EPYC).", "HSE06 single point, 2 runs (40 atoms, spin-polarised, cell with vacuum): 20 min (6 k-points) and 36 min (9 k-points) on 16 vCPUs (AMD EPYC).", "HSE06 single point, unfinished (60 atoms, 6 k-points, spin-polarised, cell with vacuum): 6.7 h on 16 vCPUs (AMD EPYC).", "Together these used 151 vCPU-hours.", "These runs were for 5 cuts of its faces together."]}}